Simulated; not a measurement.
{"formula": "Bi2NiHfO6", "space_group": "P2_1/c", "property": "orbital make-up of the electronic states", "method": {"name": "r²SCAN+U (U = 2.4 eV on Ni), with Löwdin's projections of the states", "program": "our DFT code", "known_error": "In our tests on eleven compounds of Cr to Ni, VASP's U, which acts on other orbitals than our DFT code's, gave the d states 1 to 9 points more of the valence edge, in one made the lowest empty state another band's, and moved the d states' centre up by up to 0.4 eV and the anion's p down by up to 0.6 in the five where those were compared, while another choice of orbitals often changes a share by 10 to 60% of itself."}, "notes": ["Our DFT code projects the states on free atoms' orbitals, made orthogonal by Löwdin's method, and our own script averages over energy, so counts and shares are approximate.", "A shell's centre is the mean energy of the middle 80% of its filled states, over all its element's atoms, and its marks are the means around their 10% and 90% points. Its count includes its share of the bonds, so a formally empty shell has one too.", "What a shell has below the lowest energy that is counted, as in the 2s bands of N, O and F, is left out, so its count can be short.", "Energies are from the valence-band top, and states are counted down to −12 eV, or −17 for Bi 6s. A shell may have gaps between its marks, so its centre is a mean and needn't be a level. Weight in a distant band can pull a mark far out, and the centre too.", "The U lowers the filled states of the shell that it acts on and raises the empty ones, so these figures depend on its size.", "The shares of the highest filled and the lowest empty state are means over any states that are degenerate with them. Those within 0.3 eV can differ, since a flatter band nearby can outweigh that state.", "The rest of the states lies in shells that aren't named, such as most elements' outer s, or in no orbital, as between the atoms. Most metals' empty p shells aren't projected on, so their neighbours' counts and shares take in part of that weight.", "These states are calculated without spin–orbit coupling, which would split Bi 6p and Hf 5d.", "The remaining notes are on the crystal's structure and ground state.", "In our tests on oxides of divalent Mn or Ni, the gap in r²SCAN with a U was mostly too narrow, by up to 1.8 eV.", "With spin–orbit coupling a gap in r²SCAN+U is usually too narrow, so it needn't be nearer the real one than the gap without.", "r²SCAN+U can choose the wrong magnetic order, or give one to a crystal that really has none."], "caution": "The crystal's structure or ground state is in some doubt; see the notes after the results.", "values": {"filled_shells": {"Bi 6s": {"electrons_per_atom": 1.8, "centre_eV": -8.23, "lower_mark_eV": -10.0, "upper_mark_eV": -0.6}, "Bi 6p": {"electrons_per_atom": 1.3, "centre_eV": -4.01, "lower_mark_eV": -5.4, "upper_mark_eV": -1.8}, "Ni 3d": {"electrons_per_atom": 8.2, "centre_eV": -2.89, "lower_mark_eV": -5.3, "upper_mark_eV": -1.1}, "Hf 5d": {"electrons_per_atom": 1.7, "centre_eV": -3.83, "lower_mark_eV": -6.9, "upper_mark_eV": -1.4}, "O 2p": {"electrons_per_atom": 5.0, "centre_eV": -2.8, "lower_mark_eV": -5.2, "upper_mark_eV": -0.8}}, "shares_within_0.3_eV_of_the_valence_band_top_percent": {"O 2p": 73, "Bi 6s": 16, "Ni 3d": 6, "Hf 5d": 2, "Bi 6p": 2, "the rest": 2}, "shares_within_0.3_eV_of_the_conduction_band_bottom_percent": {"Bi 6p": 44, "Ni 3d": 25, "O 2p": 12, "Hf 5d": 7, "Bi 6s": 1, "the rest": 12}, "shares_of_the_highest_filled_state_percent": {"O 2p": 73, "Bi 6s": 16, "Ni 3d": 9, "Bi 6p": 1, "the rest": 2}, "shares_of_the_lowest_empty_state_percent": {"Bi 6p": 48, "Ni 3d": 18, "O 2p": 11, "Hf 5d": 5, "the rest": 18}}, "structure": {"cell": {"a": 5.515, "b": 5.839, "c": 9.637, "beta": 124.35}, "sites": [["Bi", "4e", 0.2409, 0.0439, 0.7513], ["Ni", "2a", 0, 0, 0], ["Hf", "2d", 0.5, 0, 0.5], ["O", "4e", 0.1344, 0.1881, 0.4481], ["O", "4e", 0.2666, 0.6948, 0.4471], ["O", "4e", 0.3629, 0.0338, 0.2497]], "relaxed_in": "r²SCAN+U (U = 2.4 eV on Ni)", "starting_structure": "a calculated one from the Alexandria database"}, "ground_state": {"method": "r²SCAN+U", "program": "our DFT code", "energy_above_hull_meV_per_atom": 67, "magnetic_order": "antiferromagnetic"}, "notes_on_the_results": {"notes": ["The remaining notes are on the crystal's structure and ground state.", "The ground state's band edges weren't searched for again with spin–orbit coupling, so its gap with that may be too wide."]}, "run_times": {"this_property": ["Our DFT code, r²SCAN+U single point with density of states (40 atoms, 45 k-points, 360-point k-mesh for the density of states, spin-polarised): 3.7 min on 16 vCPUs (AMD EPYC)."]}}